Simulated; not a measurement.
{"formula": "BaAs2P", "space_group": "C2/m", "property": "Seebeck coefficient against doping and temperature", "of": {"carriers": "holes"}, "method": {"name": "Boltzmann equation at a constant relaxation time, on HSE06's bands with spin–orbit coupling, as our own script fitted them to its levels and r²SCAN's", "program": "The DFT code and BoltzTraP2 26.3.1", "known_error": "In our tests on 16 doped crystals with gaps under 1 eV in r²SCAN, it missed 66 measured coefficients by 20 μV/K in the median, and nine in ten by under 70."}, "notes": ["BoltzTraP2 interpolated the bands from 494 k-points that symmetry leaves distinct, and misses further points near the edges by about 1 meV.", "Each mass is that of one parabolic band with as many holes and the same conductivity or Seebeck coefficient. Those are of the holes alone, and count the undoped crystal's own among them.", "The values without an axis are for grains of all orientations side by side. In so low a symmetry the axes are the conductivity's principal ones, which are found anew at each doping and temperature.", "While one sign of carrier conducts, the coefficient depends on how the relaxation time changes with energy, and not on its length. The second set of values has scattering in proportion to the density of states, which in doped crystals missed measurements by more, nearly always falling short, and sometimes had the wrong sign.", "Doping only moves the Fermi level in the static crystal's bands, which is crude at 10²¹ per cm³. Phonon drag and polarons are left out, and whether the crystal can be so doped or so heated isn't calculated."], "caution": "Some of these results are doubtful; see the notes after them.", "values": {"net_doping_per_cm3": [1e+18, 1e+19, 1e+20, 1e+21], "seebeck_coefficient_microvolt_per_K": {"300 K": [475, 278, 100, 46], "600 K": [561, 364, 179, 76], "900 K": [443, 430, 244, 104]}, "seebeck_coefficient_with_scattering_by_density_of_states_microvolt_per_K": {"300 K": [444, 247, 69, -52], "600 K": [511, 314, 122, -30], "900 K": [266, 358, 168, 2]}, "seebeck_coefficient_by_axis_microvolt_per_K": {"best conducting": {"300 K": [473, 276, 98, 32], "600 K": [555, 358, 172, 56], "900 K": [445, 418, 229, 81]}, "second": {"300 K": [474, 277, 97, 65], "600 K": [557, 360, 176, 104], "900 K": [506, 432, 248, 132]}, "third": {"300 K": [509, 312, 128, 67], "600 K": [618, 422, 236, 97], "900 K": [322, 493, 304, 126]}}, "conductivity_over_relaxation_time_1e18_per_ohm_m_s": {"300 K": [0.053, 0.52, 4.8, 26], "600 K": [0.044, 0.44, 4.1, 23], "900 K": [0.043, 0.34, 3.2, 20]}, "conductivity_over_relaxation_time_by_axis_1e18_per_ohm_m_s": {"best conducting": {"300 K": [0.11, 1.1, 9.4, 45], "600 K": [0.087, 0.86, 7.8, 38], "900 K": [0.079, 0.64, 5.8, 32]}, "second": {"300 K": [0.042, 0.41, 3.8, 21], "600 K": [0.035, 0.34, 3.1, 19], "900 K": [0.031, 0.26, 2.4, 17]}, "third": {"300 K": [0.0098, 0.1, 1.2, 12], "600 K": [0.012, 0.12, 1.2, 11], "900 K": [0.018, 0.12, 1.2, 10]}}, "undoped_seebeck_coefficient_microvolt_per_K": {"600 K": -150, "900 K": -175}, "undoped_seebeck_coefficient_with_scattering_by_density_of_states_microvolt_per_K": {"600 K": -386, "900 K": -341}, "undoped_seebeck_coefficient_by_axis_microvolt_per_K": {"best conducting": {"600 K": -105, "900 K": -148}, "second": {"600 K": -448, "900 K": -326}, "third": {"600 K": 83, "900 K": -48}}, "undoped_conductivity_over_relaxation_time_1e18_per_ohm_m_s": {"600 K": 0.00093, "900 K": 0.03}, "undoped_conductivity_over_relaxation_time_by_axis_1e18_per_ohm_m_s": {"best conducting": {"600 K": 0.0017, "900 K": 0.053}, "second": {"600 K": 0.00061, "900 K": 0.022}, "third": {"600 K": 0.00045, "900 K": 0.015}}, "undoped_carriers_of_each_sign_per_cm3": {"600 K": 8500000000000000.0, "900 K": 3.1e+17}, "fermi_level_below_the_valence_band_top_eV": {"300 K": [-0.09, -0.02, 0.07, 0.28], "600 K": [-0.22, -0.1, 0.04, 0.26], "900 K": [-0.39, -0.21, -0.02, 0.22]}, "conductivity_mass_in_electron_masses": {"300 K": [0.54, 0.54, 0.59, 1.1], "600 K": [0.63, 0.64, 0.69, 1.2], "900 K": [0.83, 0.83, 0.89, 1.4]}, "seebeck_mass_in_electron_masses": {"300 K": [0.87, 0.86, 0.78, 1.6], "600 K": [0.85, 0.85, 0.86, 1.3], "900 K": [0.96, 0.97, 1.0, 1.2]}, "highest_power_factor_over_relaxation_time_1e10_W_per_m_K2_s": {"300 K": 5.5, "600 K": 14, "900 K": 23}, "doping_at_that_power_factor_per_cm3": {"300 K": 1e+21, "600 K": 6e+20, "900 K": 4e+20}, "seebeck_coefficient_at_that_power_factor_microvolt_per_K": {"300 K": 46, "600 K": 89, "900 K": 144}, "with_a_coefficient_of_at_least_100_microvolt_per_K": {"highest_power_factor_over_relaxation_time_1e10_W_per_m_K2_s": {"300 K": 5.5, "600 K": 14}, "doping_at_that_power_factor_per_cm3": {"300 K": 4e+19, "600 K": 4e+20}, "seebeck_coefficient_at_that_power_factor_microvolt_per_K": {"300 K": 162, "600 K": 100}}, "gap_of_these_bands_eV": 0.91}, "structure": {"cell": {"a": 11.794, "b": 7.95, "c": 4.952, "beta": 113.24}, "sites": [["Ba", "4i", 0.173, 0, 0.3244], ["As", "8j", 0.0922, 0.2627, 0.7281], ["P", "4i", 0.4064, 0, 1.0011]], "relaxed_in": "r²SCAN+rVV10", "starting_structure": "a calculated one, made by putting other elements into a structure from the Materials Project or the Crystallography Open Database and relaxing it with the learned potential PET-OMat"}, "ground_state": {"method": "r²SCAN+rVV10", "program": "dft", "energy_above_hull_meV_per_atom": 11, "magnetic_order": "none"}, "notes_on_the_results": {"notes": ["The bands are r²SCAN's, corrected by a fit to HSE06's own levels at 42 k-points. Near the edges the fit misses a point that is left out of it by about 4 meV, on average.", "The bands have a gap of 0.91 eV, against a gap of 0.64 eV in r²SCAN with spin–orbit coupling.", "Within 0.3 eV of their top, the valence bands have maxima at the zone-boundary point k = (0, 0, 0.5) (one valley) and at a point near k = (0.67, 0.37, −0.4) (4 valleys, 0.25 eV lower). Here k is in the reciprocal axes of the conventional cell. Valleys with a barrier of under 15 meV between them count as one.", "The undoped crystal's own electrons and holes change the coefficient by 10 μV/K or more up to 10¹⁸ per cm³ at 900 K, and the second set's often at heavier doping and lower temperature too. Those values hang on the gap, and on giving electrons and holes the same relaxation time.", "The undoped values hang on the gap, and the coefficient above all on the assumption that electrons and holes have the same relaxation time. At 600 K they hold only for a perfect crystal, since a real one's defects can outnumber so few carriers. At 300 K the gap is too wide for the sums to give them.", "The highest power factor is sought among the dopings of 10¹⁷ to 10²¹ per cm³ that give the coefficient the carriers' own sign, and leave the Fermi level within 0.5 eV of the gap. At 300 K it is still rising at one of those limits. At 300 and 600 K its coefficient is under 100 μV/K in size, so the carriers' own conduction of heat would leave a poor thermoelectric.", "The remaining notes are on the crystal's structure and ground state.", "At its size, the gap in r²SCAN+rVV10 is typically 20 to 40% too narrow, by our tests, and can be under half the real one."]}, "run_times": {"this_property": ["r²SCAN single point, 2 runs (8 atoms): 5 s (45 k-points) and 10 s (168 k-points) on 4 vCPUs (AMD EPYC).", "r²SCAN single point with band energies (8 atoms, 120 k-points, bands at 188 k-points): 13 s on 16 vCPUs (AMD EPYC).", "r²SCAN single point with band energies, 2 runs (8 atoms, 120 k-points): 31 s (bands at 15 k-points) and 36 s (bands at 29 k-points) on 4 vCPUs (Intel Xeon).", "r²SCAN+SOC single point with band energies, 7 runs (8 atoms, 96 k-points): from 9 s (bands at 12 k-points) to 28 s (bands at 128 k-points) on 16 vCPUs, summing to 2.3 min.", "Gaussian-process model of a hybrid's correction to the bands, 3 runs: 1 s each on 4 vCPUs (Intel Xeon), summing to 3 s.", "HSE06+SOC single point with band energies, 2 runs (8 atoms, 30 k-points, light settings): 67 s (bands at 12 k-points) and 1.8 min (bands at 18 k-points) on 16 vCPUs.", "BoltzTraP2, band interpolation and Boltzmann transport (8 atoms, 7 bands, 494 irreducible k-points): 4 s on 4 vCPUs (Intel Xeon).", "BoltzTraP2, band interpolation and search for valleys (8 atoms, 7 bands, 494 irreducible k-points): 3 s on 4 vCPUs (Intel Xeon).", "Together these used 93 vCPU-minutes."]}}